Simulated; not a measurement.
{"formula": "Sc2Fe3Ge", "space_group": "P6_3/mmc", "property": "plasma frequency and Fermi velocity", "method": {"name": "r²SCAN", "program": "The DFT code and BoltzTraP2 26.3.1", "known_error": "In our tests on 28 metals, its plasma frequencies missed the measured ones by 13% in the median and were mostly too high, most of all in the magnets Fe and FeSn, at 1.7 and 2.6 times the measured."}, "notes": ["BoltzTraP2 interpolated the bands from 630 irreducible k-points. The sums over the Fermi surface are at 300 K, without spin–orbit coupling. The plasma frequency is Drude's, unscreened. All electrons are taken to have one mean free path λ, which isn't calculated. Correlations that make electrons heavier are left out.", "These are the figures of the magnetic order that is given, and can change much with that order.", "The remaining notes are on the crystal's structure and ground state.", "r²SCAN puts the magnetic metals Cr, Fe and Co too low in energy beside many of their compounds, so one that has been made can seem unstable, most of all where that element is among its competing phases.", "r²SCAN can give a metal moments that are too large, or that the real one lacks, and can choose the wrong order."], "caution": "Some of these results are doubtful; see the notes after them.", "structure": {"cell": {"a": 5.028, "c": 8.197}, "sites": [["Sc", "4f", "1/3", "2/3", 0.0618], ["Fe", "6h", 0.8273, 0.6546, 0.25], ["Ge", "2a", 0, 0, 0]], "relaxed_in": "r²SCAN", "starting_structure": "a calculated one from the Open Quantum Materials Database"}, "values": {"plasma_frequency_eV": 0.92, "rms_fermi_velocity_1e5_m_per_s": 1.81, "resistivity_times_mean_free_path_1e-16_ohm_m2": 109, "lowest_plasma_frequency_eV": 0.87, "highest_plasma_frequency_eV": 1.03, "resistivity_times_mean_free_path_along_best_axis_1e-16_ohm_m2": 86.0, "resistivity_times_mean_free_path_along_worst_axis_1e-16_ohm_m2": 126}, "ground_state": {"method": "r²SCAN", "program": "dft", "energy_above_hull_meV_per_atom": 44, "magnetic_order": "antiferromagnetic"}, "notes_on_the_results": {"notes": ["The plasma frequency is 0.87 eV in the ab plane and 1.03 along c, with a root mean square of 0.92. On their own k-mesh, these sums have 0.15 states per eV and atom at the Fermi level.", "The resistivity times λ is 126 × 10⁻¹⁶ Ω m² in the ab plane and 86.0 along c, with a harmonic mean of 109.", "In this method it has few carriers, whose number rests on a slight overlap of the bands, so these figures are only rough."]}, "run_times": {"this_property": ["r²SCAN single point with band energies, 8 runs (12 atoms, 600 k-points, spin-polarised): from 24 s (bands at 105 k-points) to 67 s (bands at 320 k-points) on 16 vCPUs (AMD EPYC), summing to 6.7 min.", "BoltzTraP2, band interpolation and Boltzmann transport, 4 runs (12 atoms, 14 bands): from 5 s (48 irreducible k-points) to 9 s (630 irreducible k-points) on 4 vCPUs (Intel Xeon), summing to 24 s.", "Together these used 1.8 vCPU-hours."]}}